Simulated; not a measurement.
{"step": "NH2* → NH* + H*", "face": "Ru(0001)", "about": "Part of a network of reactions for the thermal atomic layer deposition of Ru on itself. The slab was cut from the crystal at rev-vdW-DF2's lattice (a = 2.711, c = 4.276 Å), and is 6.4 Å thick, with its lowest 50% of atoms held. In rev-vdW-DF2's tests of this slab with Cl, CO and an adatom, a finer k-mesh than the energies' moved an energy of adsorption by up to 0.01 eV (0.5%), a wider cell (where the site was the same) by 0.01 eV (0.6%), and more held layers by 0.07 eV (3.3%), where the percentages are of those energies' mean size.", "method": "Plane-wave PAW DFT in our DFT code. rev-vdW-DF2 made the structures and vibrations, from starts that learned potentials proposed, and r²SCAN+rVV10, optB88-vdW and RPBE are single points on those structures. optB88-vdW is close kin to rev-vdW-DF2, so their agreement shows little, and RPBE has no dispersion, so it binds large fragments too weakly. A star marks what is adsorbed. Each fragment is alone in its cell on a clean face, where a film that grows is crowded and rough. Energies are electronic, with no zero-point energy unless they say so. The slab is Ru64, with its lowest 32 atoms held, in a cell of 1.02 nm² by 22.5 Å, with a dipole correction. Its k-mesh is 2×2 shifted for structures and 3×3 shifted for energies, which are extrapolated from a Gaussian smearing of 0.2 eV. Each energy had a search for lower electronic states. rev-vdW-DF2's also tested for a magnet, and the other methods have spin only where it found one. Wavenumbers are with the slab held still, so by the reduced mass the stretch of a bond to one of its atoms is too low, by up to about half where that atom is much the lighter. Reactants and products are each at their lowest found, and apart, from runs that aren't among those timed here. Atoms count as bonded within 1.22 times the sum of their covalent radii plus 0.1 Å, and hollows of different stacking aren't told apart.", "search": "The learned potential PET-MAD began 18 scans and 40 guesses with the bonds half made, and refined the lowest, which it also tried at 24 other places. Another learned potential climbed from 32 copies of the lowest tops. DFT tried 2 of the lowest paths, and a lower one may exist. Moves between sites and conformers are taken to be faster than the step. One calculator jumped between all these structures, which is the likely cause of any warning on its trajectory's energy.", "known_errors": ["Against 15 barriers of small molecules on Ru, Rh, Ir and NiAl, derived from measurements (three are those of functionals that match molecular beams, one of them RPBE), the mean absolute error was 0.41 eV (46% of the mean size) in rev-vdW-DF2, 0.50 (55%) in r²SCAN+rVV10, 0.35 (39%) in optB88-vdW and 0.16 (18%) in RPBE. On average rev-vdW-DF2 put the 7 from the gas 0.56 eV (77%) too low, the 5 splittings on the surface 0.29 eV (31%) too low and the 3 recombinations 0.28 eV (22%) too high. In rev-vdW-DF2, 29 differences between them of over 0.2 eV (0.87 on average) were 58% off, and 86% had the right sign. So rev-vdW-DF2 missed our pass mark (0.2 eV and 25%, with differences under 50% off and 85% right in sign). RPBE met it. Trends between faces are barely tested. No measured case had a halogen, a precursor or a large ligand, or was on Mo or a silicide.", "A random 162 steps were searched again on PET-MAD alone, about three times as hard and from another seed. In rev-vdW-DF2 its top was over 0.1 eV lower (about 14% of a typical barrier) in 24, and that much higher in 11. Only 10 of the lower ones were converged saddles that lead to the products, and those were at most 0.5 eV lower.", "As a test of the program alone, VASP made r²SCAN+rVV10 single points on the same structures for 1099 steps of smaller fragments without spin. Its barriers differed from our DFT code's by a mean 0.004 eV (0.6% of their mean size), and by at most 0.03."], "outcome": "The top is a saddle that was converged on DFT's forces, with a negative curvature along its mode. DFT relaxations from its two sides gave the structures before and after it. Those could stop at 0.05 eV/Å, so either may be a shelf and no true minimum.", "top_above_the_reactants_eV": {"rev-vdW-DF2": 0.69, "r²SCAN+rVV10": 0.69, "optB88-vdW": 0.75, "RPBE": 0.79, "range": "0.10 eV, 14% of their mean size (0.06 eV without RPBE)"}, "reaction_energy_eV": {"rev-vdW-DF2": -0.68, "r²SCAN+rVV10": -0.77, "optB88-vdW": -0.62, "RPBE": -0.55, "range": "0.22 eV, 34% of their mean size (0.15 eV without RPBE)", "signs": "agree"}, "rates": {"about": "By transition-state theory, at kT/h over the highest in free energy of the top and the two sides, with no tunnelling, diffusion or count of equivalent paths. Where two fragments meet, a constant is per site, and is to be multiplied by both coverages. The adsorbate's atoms vibrate harmonically on a rigid slab, with imaginary modes and those under 50 cm⁻¹ raised to that, which understates the entropy of what is loosely bound.", "°C": [200, 300, 400], "forward": {"rev-vdW-DF2_zero_point_change_to_the_top_eV": -0.17, "rev-vdW-DF2_prefactor_over_the_top_at_300_°C_per_s": "6.7e+12", "log10_rate_constant_per_s": {"rev-vdW-DF2": [7.2, 8.2, 9.0], "r²SCAN+rVV10": [7.2, 8.2, 9.0], "optB88-vdW": [6.5, 7.7, 8.5], "RPBE": [6.1, 7.3, 8.2], "range": [1.1, 0.9, 0.8], "range_without_RPBE": [0.7, 0.5, 0.5]}}, "backward": {"rev-vdW-DF2_zero_point_change_to_the_top_eV": -0.02, "rev-vdW-DF2_prefactor_over_the_top_at_300_°C_per_s": "1.7e+13", "log10_rate_constant_per_s": {"rev-vdW-DF2": [-1.2, 1.4, 3.2], "r²SCAN+rVV10": [-2.2, 0.6, 2.5], "optB88-vdW": [-1.2, 1.4, 3.2], "RPBE": [-0.9, 1.6, 3.4], "range": [1.3, 1.0, 0.9], "range_without_RPBE": [1.0, 0.8, 0.7]}}}, "in_rev-vdW-DF2": {"apart": {"NH2*": "N to 2 Ru", "H*": "H to 3 Ru", "NH*": "N to 3 Ru"}, "along_the_path": {"before": {"eV_against_the_top_on_the_structures_mesh": -0.69, "parting_N1–H3_Å": 1.02, "bonded": "N to 2 Ru"}, "top": {"eV_against_the_top_on_the_structures_mesh": 0.0, "parting_N1–H3_Å": 1.36, "bonded": "N to 3 Ru; H to 1 Ru"}, "after": {"eV_against_the_top_on_the_structures_mesh": -1.31, "parting_N1–H3_Å": 3.17, "bonded": "N to 3 Ru; H to 3 Ru"}}, "at_the_top": {"bonds_to_the_slab_Å": {"N1–Ru(s)": [2.06, 2.06, 2.12], "H3–Ru(s)": [1.72]}, "own_bonds_Å": {"N1–H2": 1.03}, "bader_charge_e": -0.49, "bader_charges_e": {"N1": -1.0, "H2": 0.41, "H3": 0.1}, "work_function_eV": {"clean": 5.3, "with_it": 4.87}, "d_band_centre_of_the_bonded_atoms_when_clean_eV": -1.46, "largest_move_of_a_slab_atom_Å": 0.1, "wavenumbers_cm-1": "1098i 301 354 407 527 633 1055 1790 3349", "structure_Å": "N1 0.00 0.00 1.38; H2 -0.23 0.14 2.37; H3 1.13 -0.67 1.73; Ru(s) -1.36 -0.84 0.08; Ru(s) 1.42 -0.82 0.04; Ru(s) 0.05 1.60 0.08"}}, "run_times": ["a search for a fragment's poses with the learned potential PET-MAD (67 atoms): 60 s on 16 vCPUs (AMD EPYC).", "a search for a step's saddles with the learned potential PET-MAD (67 atoms): 300 s on 16 vCPUs (AMD EPYC).", "rev-vdW-DF2 search for a saddle and its ends in our DFT code, with the learned potential PET-MAD choosing the steps (67 atoms): 410 s on 16 vCPUs (AMD EPYC).", "rev-vdW-DF2 relaxation of a slab in our DFT code (64 atoms): 29 s on 16 vCPUs (AMD EPYC).", "rev-vdW-DF2 single point on a slab in our DFT code, with a search for lower electronic states, 3 runs (64 to 67 atoms): 16 to 310 s each on 16 vCPUs (AMD EPYC).", "r²SCAN+rVV10 single point on a slab in our DFT code, with a search for lower electronic states, 2 runs (64 to 67 atoms): 92 to 130 s each on 16 vCPUs (AMD EPYC).", "optB88-vdW single point on a slab in our DFT code, with a search for lower electronic states, 2 runs (64 to 67 atoms): 32 to 41 s each on 16 vCPUs (AMD EPYC).", "RPBE single point on a slab in our DFT code, with a search for lower electronic states, 2 runs (64 to 67 atoms): 24 to 33 s each on 16 vCPUs (AMD EPYC).", "searches for saddles and their ends with a learned potential, and not DFT (67 atoms): 14 s on one shared H100.", "rev-vdW-DF2 force constants of an adsorbate by finite differences in our DFT code (67 atoms): 240 s on 16 vCPUs (AMD EPYC)."]}